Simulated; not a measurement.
{"formula": "Ta4SiSb2", "space_group": "I4/mcm", "property": "relaxed structure and formation energy", "method": {"name": "r²SCAN", "program": "dft", "known_error": "On compounds other than oxides and halides in our tests, it missed measured formation enthalpies by 0.06 eV per atom and volumes by 1.6% on average. Its competing phases and elements may have used any of our builds. Put on one zero, their energies agreed within 0.13 meV per atom in nine of ten, but about one magnetic run in fifty ended in another state."}, "notes": ["A learned potential took the relaxation's first steps, and DFT finished it. No distortion of lower symmetry was looked for, except any that an order of spins or orbitals brings, so the crystal may be unstable against one.", "The values with spin–orbit coupling rest on a further run, with no atom moved. All the others leave it out.", "The hull is built from a list of measured and predicted phases of these elements, in the same method. Most of those were relaxed by a learned potential and then loosely by DFT, which in a few left the potential's cell as it was.", "In our tests the cohesive energies of 22 transition metals missed by 0.4 eV per atom on average, and a compound carries its elements' errors in proportion.", "The states at the Fermi level are averaged over about 0.1 eV.", "The formation energy is relative to bcc Ta, diamond Si and rhombohedral Sb.", "Our list of phases has no other structure of this formula, so none was compared."], "structure": {"cell": {"a": 10.41, "c": 4.884}, "sites": [["Ta", "16k", 0.0849, 0.2049, 0], ["Si", "4a", 0, 0, 0.25], ["Sb", "8h", 0.1404, 0.6404, 0]], "relaxed_in": "r²SCAN", "before_relaxation": {"source": "a guess, made by putting other elements into another crystal's structure, and relaxing or resizing it with learned potentials", "space_group": "I4/mcm", "cell": {"a": 10.395, "c": 4.879}, "sites": [["Ta", "16k", 0.0864, 0.205, 0], ["Si", "4a", 0, 0, 0.25], ["Sb", "8h", 0.1388, 0.6388, 0]]}}, "values": {"formation_energy_eV_per_atom": -0.351, "energy_above_hull_meV_per_atom": 31, "cohesive_energy_eV_per_atom": 6.29, "band_gap_eV": 0.0, "states_at_fermi_level_per_eV_per_atom": 0.59, "unenhanced_sommerfeld_coefficient_mJ_per_K2_per_mol_of_atoms": 1.4, "density_g_per_cm3": 12.49, "volume_Å3_per_atom": 18.9, "magnetic_order": "none", "formation_energy_with_spin_orbit_eV_per_atom": -0.359, "band_gap_with_spin_orbit_eV": 0.0, "states_at_fermi_level_with_spin_orbit_per_eV_per_atom": 0.51, "dimensions_of_bonding": 3, "is_polar": false, "nearest_neighbours_Å": {"Si–Si": 2.44, "Ta–Si": 2.61, "Ta–Sb": 2.85}, "neighbours": {"Ta": "2 Si at 2.61 Å, 4 Sb (1 at 2.85, 1 at 2.94 and 2 at 2.98 Å) and 7 Ta (4 at 3.01, 1 at 3.09 and 2 at 3.26 Å)", "Si": "2 Si at 2.44 Å and 8 Ta at 2.61 Å", "Sb": "8 Ta (2 at 2.85, 2 at 2.94 and 4 at 2.98 Å)"}, "shortest_distances_of_other_pairs_Å": {"Sb–Sb": 3.81}, "lowest_mixture_of_other_formulas": [{"formula": "Ta5Sb4", "space_group": "I4/m", "share_of_atoms": 0.571, "formation_energy_eV_per_atom": -0.208, "structure_is_from": "the Materials Project"}, {"formula": "Ta5Si3", "space_group": "I4/mcm", "share_of_atoms": 0.381, "formation_energy_eV_per_atom": -0.669, "structure_is_from": "the Materials Project"}, {"formula": "TaSb2", "space_group": "C2/m", "share_of_atoms": 0.048, "formation_energy_eV_per_atom": -0.18, "structure_is_from": "the Materials Project"}], "energy_above_that_mixture_meV_per_atom": 31}, "notes_on_the_results": {"notes": ["The relaxed crystal is itself among the listed phases, one built by analogy with a form of V₄SiSb₂.", "No lower state came from starting with parallel or opposed spins."]}, "run_times": {"relaxation_and_ground_state": ["The learned potential PET-MAD, first guess at the structure, which DFT may not use (14 atoms): 10 s on 4 vCPUs (Intel Xeon).", "r²SCAN single point, 6 runs (14 atoms): from 13 s (45 k-points, spin-polarised) to 41 s (160 k-points, spin-polarised, light settings) on 4 vCPUs (Intel Xeon), summing to 2.7 min.", "r²SCAN single point, 5 runs (spin-polarised, light settings): from 6 s (14 atoms, 160 k-points) to 10 s (28 atoms, 80 k-points) on 16 vCPUs (AMD EPYC), summing to 42 s.", "r²SCAN relaxation (14 atoms, 160 k-points, 5 steps): 10 s on 16 vCPUs (AMD EPYC).", "r²SCAN single point with band energies (14 atoms, 160 k-points, bands at 129 k-points): 15 s on 16 vCPUs (AMD EPYC).", "r²SCAN single point with density of states (14 atoms, 81 k-points, 648-point k-mesh for the density of states): 8 s on 16 vCPUs (AMD EPYC).", "r²SCAN+SOC single point with density of states (14 atoms, 81 k-points, 648-point k-mesh for the density of states): 23 s on 16 vCPUs (AMD EPYC).", "Together these used 38 vCPU-minutes."]}}